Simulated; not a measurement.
{"series": "Mo adatoms on Ir(111), under strain", "what_changes": "the biaxial strain", "about": "These values are gathered from the members' own records, and the series may have further members that aren't given here. A pair of members is compared in the methods that have both. The methods disagree on it if two put it in opposite orders, each by more than any stated margin, and it's otherwise too close to tell if one is within that margin. Signs are counted likewise. A percentage is null where the mean size is within the margin. Agreement between methods doesn't show that they're right.", "quantities": [{"quantity": "barrier for hopping, in the easiest direction, in eV", "methods_and_checks": [{"for": ["3% of biaxial compression", "1.5% of biaxial compression", "1.5% of biaxial tension", "3% of biaxial tension"], "about": "Plane-wave PAW in the DFT code. Sites and paths were searched on a learned potential that was corrected to each member's first method, and were converged in every semilocal one, while any hybrid's values are single points. A barrier for hopping is the highest saddle on the lowest route that was found from the adatom's lowest site to a copy of it, less that site's energy. On flat faces, mostly of metals, r²SCAN+rVV10's barriers have a median error of 26% against 87 measurements, which misses our mark of 20%. No strained, capped, alloyed or partly covered metal was among them."}, {"for": ["no strain"], "about": "Plane-wave PAW in the DFT code. Sites and paths were searched on a learned potential that was corrected to each member's first method, and were converged in every semilocal one, while any hybrid's values are single points. A barrier for hopping is the highest saddle on the lowest route that was found from the adatom's lowest site to a copy of it, less that site's energy. On flat faces, mostly of metals, r²SCAN+rVV10's barriers have a median error of 26% against 87 measurements, which misses our mark of 20%."}], "members": [{"member": "3% of biaxial compression", "r²SCAN+rVV10": 0.465, "PBEsol": 0.466, "RPBE": 0.457}, {"member": "1.5% of biaxial compression", "r²SCAN+rVV10": 0.527, "PBEsol": 0.536, "RPBE": 0.515}, {"member": "no strain", "r²SCAN+rVV10": 0.575, "PBEsol": 0.589, "RPBE": 0.558}, {"member": "1.5% of biaxial tension", "note": "Its own record lists a doubt.", "r²SCAN+rVV10": 0.604, "PBEsol": 0.62, "RPBE": 0.584}, {"member": "3% of biaxial tension", "note": "Its own record lists a doubt.", "r²SCAN+rVV10": 0.631, "PBEsol": 0.643, "RPBE": 0.605}], "agreement": {"margin": 0.02, "all methods": {"on_each_member's_sign": {"agree": 5, "disagree": 0}, "on_each_pair's_order": {"agree": 10, "disagree": 0}}, "PBEsol against r²SCAN+rVV10": {"on_each_member's_sign": {"agree": 5, "disagree": 0}, "on_each_pair's_order": {"agree": 10, "disagree": 0}, "mean_difference": 0.0104, "mean_absolute_difference_as_percent_of_the_mean_size": 1.9, "mean_absolute_difference_in_changes_between_members_as_percent_of_their_mean_size": 8.6}, "RPBE against r²SCAN+rVV10": {"on_each_member's_sign": {"agree": 5, "disagree": 0}, "on_each_pair's_order": {"agree": 10, "disagree": 0}, "mean_difference": -0.0166, "mean_absolute_difference_as_percent_of_the_mean_size": 3.0, "mean_absolute_difference_in_changes_between_members_as_percent_of_their_mean_size": 10.8}}}, {"quantity": "adsorption energy, in eV", "methods_and_checks": ["Plane-wave PAW in the DFT code. Sites and paths were searched on a learned potential that was corrected to each member's first method, and were converged in every semilocal one, while any hybrid's values are single points. An adsorption energy is from the clean slab and the free atom, and is negative where the atom binds. Against 26 measured adsorption energies of metal atoms, nearly all on metals, r²SCAN+rVV10's median error is 26% (0.53 eV; always guessing the measured median gives 15%), and it binds too strongly in 21. That misses our mark of 10%."], "members": [{"member": "3% of biaxial compression", "r²SCAN+rVV10": -4.353, "PBEsol": -5.361, "RPBE": -4.185}, {"member": "1.5% of biaxial compression", "r²SCAN+rVV10": -4.611, "PBEsol": -5.617, "RPBE": -4.388}, {"member": "no strain", "r²SCAN+rVV10": -4.831, "PBEsol": -5.839, "RPBE": -4.587}, {"member": "1.5% of biaxial tension", "note": "Its own record lists a doubt.", "r²SCAN+rVV10": -5.09, "PBEsol": -6.079, "RPBE": -4.826}, {"member": "3% of biaxial tension", "note": "Its own record lists a doubt.", "r²SCAN+rVV10": -5.416, "PBEsol": -6.38, "RPBE": -5.115}], "agreement": {"margin": 0.02, "all methods": {"on_each_member's_sign": {"agree": 5, "disagree": 0}, "on_each_pair's_order": {"agree": 10, "disagree": 0}}, "PBEsol against r²SCAN+rVV10": {"on_each_member's_sign": {"agree": 5, "disagree": 0}, "on_each_pair's_order": {"agree": 10, "disagree": 0}, "mean_difference": -0.995, "mean_absolute_difference_as_percent_of_the_mean_size": 20.5, "mean_absolute_difference_in_changes_between_members_as_percent_of_their_mean_size": 4.1}, "RPBE against r²SCAN+rVV10": {"on_each_member's_sign": {"agree": 5, "disagree": 0}, "on_each_pair's_order": {"agree": 10, "disagree": 0}, "mean_difference": 0.24, "mean_absolute_difference_as_percent_of_the_mean_size": 4.9, "mean_absolute_difference_in_changes_between_members_as_percent_of_their_mean_size": 11.8}}}]}